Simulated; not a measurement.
{"formula": "NbNiRuZn", "space_group": "I-4m2", "property": "electric field gradients and quadrupole couplings", "method": {"name": "r²SCAN", "program": "our DFT code", "known_error": "In our tests on 74 crystals, 83 quadrupole couplings of various elements lay typically 10% from the measured ones, and within 25% four times in five, though small ones can be far off."}, "notes": ["The gradients are for atoms at rest. Vzz is the tensor's principal value of largest size. A coupling is the size of eQVzz/h, for the isotope's tabulated quadrupole moment Q (Stone, IAEA, INDC(NDS)-0833, 2021).", "The gradient at Ni is less sure than the known error says. In our repeats of gradients over 0.3 × 10²¹ V/m² that passed our other checks, our DFT code's and VASP's sizes differed by over a quarter at 17 of 48 sites of Ni and 12 of 44 of Ir, against 4% of all others."], "caution": "Some of these results are doubtful; see the notes after them.", "values": {"sites": {"Nb": {"Vzz_1e21_V_per_m2": -0.18, "asymmetry": 0.0, "Vzz_axis": "along c", "isotope": "93Nb", "quadrupole_coupling_size_MHz": 1.42, "highest_NQR_line_MHz": 0.236}, "Ni": {"Vzz_1e21_V_per_m2": -0.25, "asymmetry": 0.0, "isotope": "61Ni", "quadrupole_coupling_size_MHz": 0.991, "highest_NQR_line_MHz": 0.496}, "Ru": {"Vzz_1e21_V_per_m2": 1.57, "asymmetry": 0.0, "isotope": "101Ru", "quadrupole_coupling_size_MHz": 17.4, "highest_NQR_line_MHz": 5.23}, "Zn": {"Vzz_1e21_V_per_m2": 0.01}}}, "structure": {"cell": {"a": 3.999, "c": 6.897}, "sites": [["Nb", "2a", 0, 0, 0], ["Ni", "2c", 0, 0.5, 0.25], ["Ru", "2d", 0, 0.5, 0.75], ["Zn", "2b", 0, 0, 0.5]], "relaxed_in": "r²SCAN", "starting_structure": "a calculated one from the Alexandria database"}, "ground_state": {"method": "r²SCAN", "program": "our DFT code", "energy_above_hull_meV_per_atom": 42, "magnetic_order": "none"}, "notes_on_the_results": {"notes": ["At Nb, a coarser mesh of k-points changes the gradient by 6%.", "By Löwdin's projections, Nb's d orbitals hold 4.42 electrons, and dxy + dx²−y² − (dxz + dyz)/2 − dz² is +0.04, with z along the axis of Vzz. These counts move charge from anions to cations, so they compare only between sites with like neighbours, and to about 0.03 electron. A positive imbalance makes Vzz more positive, but uneven p orbitals, which aren't counted, often outweigh it.", "At Ni, Ru and Zn, a coarser mesh of k-points may change the gradient by up to a quarter, or by 0.04 × 10²¹ V/m² where it is small.", "At Zn the asymmetry comes out as 0.00, and 67Zn's coupling and highest NQR line as 0.015 and 0.005 MHz. Only Vzz is given as a value, and it shows only that the gradient is near zero, since in a metal so small a one may be mostly the k-mesh's noise."]}, "run_times": {"this_property": ["Our DFT code, r²SCAN single point with electric field gradients (4 atoms, 18,432 k-points): 27 s on 16 vCPUs (AMD EPYC).", "Our DFT code, r²SCAN single point with electric field gradients (4 atoms, 7,776 k-points): 59 s on 4 vCPUs (Intel Xeon).", "Our DFT code, r²SCAN single point (4 atoms, 3,888 k-points): 40 s on 4 vCPUs (Intel Xeon).", "Together these used 14 vCPU-minutes."]}}